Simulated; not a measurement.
{"formula": "MgZn6Mn12O24", "space_group": "P1", "property": "refractive index and optical absorption", "method": {"name": "r²SCAN+U by independent particles, moved to HSE06's gap, without excitons, local fields, phonons or spin–orbit coupling", "program": "dft", "known_error": "We have no test on magnets, and in our tests on 54 other crystals with direct gaps over 1.2 eV, it missed the refractive index measured below the gap by 3% on average."}, "notes": ["The onsets share the error of HSE06's gap. In our tests on 44 magnetic insulators of 3d metals, HSE06 missed the measured gap, mostly an edge of absorption, by 0.7 eV on average, and was usually too wide.", "Coordinates of k are in the reciprocal axes of the conventional cell.", "The remaining notes are on the crystal's structure and ground state.", "In our tests on oxides, the gap in r²SCAN with a U missed measured ones by 0.5 eV on average, and was about as often too wide as too narrow.", "r²SCAN+U can choose the wrong magnetic order, or give one to a crystal that really has none."], "caution": "Some of these results are doubtful; see the notes after them.", "values": {"refractive_index_at_long_wavelengths": 2.15, "electronic_permittivity": 4.62, "refractive_index_at_589_nm": 2.27, "refractive_index_at_589_nm_by_polarisation": {"at 46° from b": 2.12, "another way at 46° from b": 2.27, "at 27° from a": 2.4}, "birefringence_at_long_wavelengths": 0.236, "birefringence_at_589_nm": 0.278, "abbe_number": null, "onset_of_direct_absorption_at_1_per_μm_eV": 2.61, "onset_above_band_gap_eV": 0.41, "onset_of_direct_absorption_at_10_per_μm_eV": 3.22, "direct_absorption_at_589_nm_per_μm": 0, "efficiency_of_an_ideal_solar_cell_0.5_μm_thick_by_direct_absorption_percent": 9.3}, "structure": {"cell": {"a": 5.888, "b": 6.079, "c": 14.736, "alpha": 93.85, "beta": 92.09, "gamma": 117.29}, "sites": [["Mg", "1a", -0.0051, -0.0023, -0.0008], ["Zn", "1a", 0.4099, 0.2057, 0.9363], ["Zn", "1a", 0.6331, 0.8279, 0.2908], ["Zn", "1a", 0.6539, 0.8221, 0.662], ["Zn", "1a", 0.9609, 0.4881, 0.3796], ["Zn", "1a", 0.9812, 0.4954, 0], ["Zn", "1a", 0.9963, 0.4862, 0.6172], ["Mn", "1a", 0.1082, 0.8154, 0.1759], ["Mn", "1a", 0.1235, 0.3268, 0.174], ["Mn", "1a", 0.3061, 0.1647, 0.3343], ["Mn", "1a", 0.3288, 0.1698, 0.707], ["Mn", "1a", 0.3544, 0.6893, 0.8314], ["Mn", "1a", 0.4777, 0.9784, 0.498], ["Mn", "1a", 0.479, 0.4833, 0.4991], ["Mn", "1a", 0.5471, 0.8036, 0.051], ["Mn", "1a", 0.625, 0.3207, 0.1631], ["Mn", "1a", 0.8525, 0.6768, 0.825], ["Mn", "1a", 0.856, 0.178, 0.8254], ["Mn", "1a", 0.9766, 0.9775, 0.4987], ["O", "1a", 0.0515, 0.5108, 0.754], ["O", "1a", 0.1361, 0.302, 0.9226], ["O", "1a", 0.1524, 0.8462, 0.4199], ["O", "1a", 0.1695, 0.3235, 0.4142], ["O", "1a", 0.166, 0.8276, 0.9119], ["O", "1a", 0.2315, 0.6185, 0.1073], ["O", "1a", 0.3078, 0.1319, 0.569], ["O", "1a", 0.3334, 0.1639, 0.0763], ["O", "1a", 0.3391, 0.6506, 0.5729], ["O", "1a", 0.4315, 0.9938, 0.2483], ["O", "1a", 0.4531, 0.4702, 0.2376], ["O", "1a", 0.5254, 0.5391, 0.7599], ["O", "1a", 0.537, 0.0095, 0.7556], ["O", "1a", 0.6072, 0.311, 0.4162], ["O", "1a", 0.6538, 0.8384, 0.4225], ["O", "1a", 0.6531, 0.8416, 0.92], ["O", "1a", 0.7323, 0.3819, 0.8948], ["O", "1a", 0.7954, 0.6457, 0.5746], ["O", "1a", 0.8072, 0.1228, 0.5739], ["O", "1a", 0.817, 0.1787, 0.0896], ["O", "1a", 0.8355, 0.7027, 0.0796], ["O", "1a", 0.9199, 0.4853, 0.2447], ["O", "1a", 0.9757, 0.9729, 0.7605], ["O", "1a", 0.9983, 0.0265, 0.2445]], "relaxed_in": "r²SCAN+U (U = 1.7 eV on Mn)", "starting_structure": "a calculated one from the Materials Project"}, "ground_state": {"method": "r²SCAN+U", "program": "dft", "energy_above_hull_meV_per_atom": 77, "magnetic_order": "ferrimagnetic"}, "notes_on_the_results": {"notes": ["Every transition is moved up by 1.39 eV, which makes the least direct gap 2.44 eV, as in HSE06. The band gap in HSE06 is 2.20 eV, and without phonons nothing is absorbed between the two.", "The transition across r²SCAN+U's least direct gap, at a point near k = (0.33, −0.11, 0.11), is forbidden or nearly so: its Kane energy 2|p|²/m is under 0.01 eV. No transition at that point up to 3.0 eV higher has a mean Kane energy of 1 eV.", "Some polarisation reaches 1 per μm at 2.51 eV, and at 2.71 eV all of them do, a spread of 0.19 eV. The first polarisation lies at 36° from c and the last at 51° from a, 87° apart.", "Up to 9 eV, the mean ε₂, smoothed by 0.1 eV, has peaks of 1.9 at 3.5 eV and 4.3 at 7.3 eV.", "The mean index rises by 0.1501 from 656 to 486 nm, for an Abbe number of 8.5, which doesn't count, since the crystal absorbs at or near those wavelengths.", "Sunlight (AM1.5G) offers 10.6 mA/cm² above the band gap of 2.20 eV, of which a film 500 nm thick on a mirror, with no reflection at its front, absorbs 5.4 by direct transitions. With only the radiative loss of a perfect absorber with that gap, a film's efficiency would be 9.3%. That is as uncertain as the absorption near the edge.", "The shift exceeds the gap that it corrects, so the strength of the absorption near the edge is uncertain. Where that absorption is strong, the index is uncertain too, even at long wavelengths. In a magnet one shift for all transitions is crude, and those within an ion's own shell, which colour many such crystals, are missing."]}, "run_times": {"this_property": ["HSE06 single point with band energies (43 atoms, 24 k-points, bands at 6 k-points, spin-polarised): 3.8 min on 32 vCPUs (Intel Xeon).", "r²SCAN+U single point with independent-particle optics (43 atoms, 96 k-points, 373 bands, k·p interpolation between the k-points, spin-polarised): 14 min on 16 vCPUs (Intel Xeon).", "r²SCAN+U single point with independent-particle optics (43 atoms, 96 k-points, 1 k-point for the optics, 113 empty bands, spin-polarised): 11 min on 16 vCPUs (Intel Xeon).", "Together these used 8.6 vCPU-hours."]}}